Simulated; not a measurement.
{"formula": "CaPd3P", "space_group": "Aea2", "property": "orbital make-up of the electronic states", "method": {"name": "r²SCAN, with Löwdin's projections of the states", "program": "our DFT code", "known_error": "In our tests on 61 crystals, our DFT code and VASP agreed within 0.05 eV on a centre and 1 point on a share nine times in ten, but another choice of orbitals often changes a share by 10 to 60% of itself, and typically moves a centre by 0.1 eV, or by 0.3 for an early metal's d and 0.7 for a metal's p."}, "notes": ["Our DFT code projects the states on free atoms' orbitals, made orthogonal by Löwdin's method, and our own script averages over energy, so counts and shares are approximate.", "A shell's centre is the mean energy of the middle 80% of its filled states, over all its element's atoms, and its marks are the means around their 10% and 90% points. Its count includes its share of the bonds, so a formally empty shell has one too.", "Energies are from the Fermi level, and states are counted down to −12 eV, or −17 for P 3p. A shell may have gaps between its marks, so its centre is a mean and needn't be a level. Weight in a distant band can pull a mark far out, and the centre too.", "Densities of states are of both spins, and are converged to about 5%, except beside narrow peaks and in dips. Those at the Fermi level are averaged over about 0.1 eV, so beside a steep edge they take in its tail.", "The rest of the states lies in shells that aren't named, such as most elements' outer s, or in no orbital, as between the atoms. Most metals' empty p shells aren't projected on, so their neighbours' counts and shares take in part of that weight.", "The empty d shell of Ca is projected on for the shares, and not for the counts.", "The d shell of Ca is wide enough to take in part of the neighbours' states, so its weight at the Fermi level can be too high."], "structure": {"cell": {"a": 8.895, "b": 9.136, "c": 8.773}, "sites": [["Ca", "4a", 0, 0, 0], ["Ca", "4a", 0, 0, 0.449], ["Pd", "8b", 0.0434, 0.219, 0.7096], ["Pd", "8b", 0.2161, 0.2524, 0.9809], ["Pd", "8b", 0.2221, 0.4497, 0.2298], ["P", "8b", 0.1946, 0.1865, 0.2399]], "relaxed_in": "r²SCAN", "starting_structure": "a calculated one from the Open Quantum Materials Database"}, "values": {"filled_shells": {"Pd 4d": {"electrons_per_atom": 9.3, "centre_eV": -3.12, "lower_mark_eV": -5.1, "upper_mark_eV": -1.6}, "P 3p": {"electrons_per_atom": 3.8, "centre_eV": -4.55, "lower_mark_eV": -6.7, "upper_mark_eV": -0.8}}, "states_at_the_fermi_level_per_eV_per_atom": 0.29, "mean_states_per_eV_per_atom_in_ranges_from_the_fermi_level": {"−1.5 to 0 eV": 0.47, "−0.3 to 0 eV": 0.32, "0 to 0.3 eV": 0.35, "0 to 1.5 eV": 0.29}, "shares_at_the_fermi_level_percent": {"Pd 4d": 42, "P 3p": 24, "Ca 3d": 11, "the rest": 23}, "states_at_the_fermi_level_per_eV_per_atom_of_its_element": {"Ca 3d": 0.15, "Pd 4d": 0.2, "P 3p": 0.34}}, "ground_state": {"method": "r²SCAN", "program": "our DFT code", "energy_above_hull_meV_per_atom": 0, "magnetic_order": "none"}, "notes_on_the_results": {"notes": ["Within 1.5 eV of the Fermi level the density of states, per eV and atom and averaged over about 0.1 eV, is highest (0.87) at the lower end of that range. Within 1.5 eV of the Fermi level it is lowest (0.17) at +0.65 eV."]}, "run_times": {"this_property": ["Our DFT code, r²SCAN single point with density of states, 2 runs (20 atoms, 144 k-points, 968-point k-mesh for the density of states): 2.1 min each on 16 vCPUs (AMD EPYC).", "Of these, the runs added for the analysis of the shells (methods run: r²SCAN) used 34 vCPU-minutes.", "Of these, the runs added for the analysis of the Fermi level (methods run: r²SCAN) used 34 vCPU-minutes.", "A calculation may also rest on runs that weren't added for it."]}}